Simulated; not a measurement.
{"formula": "Co2Ge3Se3", "space_group": "R-3", "property": "effective masses", "method": {"name": "r²SCAN without spin–orbit coupling or phonons, as the bare bands' conductivity masses, averaged over each edge's carriers at 300 K", "program": "The DFT code and BoltzTraP2 26.3.1", "known_error": "We have no test on the edges of a gap that may lie between d levels, whose masses depend strongly on the functional."}, "notes": ["A carrier's mass is the harmonic mean over directions.", "The distance to the next band is the least at one k-point, among the states within 0.1 eV of the edge.", "Coordinates of k are in the reciprocal axes of the conventional cell."], "caution": "Some of these results are doubtful; see the notes after them.", "structure": {"cell": {"a": 11.719, "c": 14.382}, "sites": [["Co", "6c", 0, 0, 0.2499], ["Co", "18f", 0.0009, 0.5001, 0.2517], ["Ge", "18f", 0.0039, 0.167, 0.8396], ["Ge", "18f", 0.0575, 0.7864, 0.4433], ["Se", "18f", 0.0186, 0.1803, 0.3344], ["Se", "18f", 0.0541, 0.601, 0.6006]], "relaxed_in": "r²SCAN", "starting_structure": "a measured one from the Crystallography Open Database"}, "values": {"electron_mass_mₑ": 1.7, "electron_masses_by_direction_mₑ": {"in the ab plane": 1.8, "along c": 1.5}, "electron_density_of_states_mass_mₑ": 5.8, "effective_density_of_conduction_states_at_300_K_per_cm3": 3.5e+20, "conduction_bottom_at": "near k = (0.38, −0.15, 0.58)", "distance_to_the_next_conduction_band_eV": 0.0, "hole_mass_mₑ": 0.25, "hole_masses_by_direction_mₑ": {"in the ab plane": 0.26, "along c": 0.25}, "hole_density_of_states_mass_mₑ": 0.23, "effective_density_of_valence_states_at_300_K_per_cm3": 2.8e+18, "valence_top_at": "Γ", "distance_to_the_next_valence_band_eV": 0.6}, "ground_state": {"method": "r²SCAN", "program": "dft", "energy_above_hull_meV_per_atom": 0, "magnetic_order": "none"}, "notes_on_the_results": {"notes": ["The conduction band comes within 0.02 eV of its bottom at Γ too.", "HSE06 puts the conduction bottom at zone-boundary point k = (0, 0, 1.5), so the electrons' masses may differ from these.", "The remaining notes are on the crystal's structure and ground state.", "An atom of Co has a shortest bond of 2.35 Å, against 2.10 in the starting structure.", "The crystal's relaxation began in space group R3 with 32 atoms in the primitive cell, and ended within 0.03 Å of the higher symmetry of space group R-3.", "At its size, the gap in r²SCAN is typically 20 to 40% too narrow, by our tests, and can be under half the real one."]}, "run_times": {"this_property": ["r²SCAN single point with band energies, 7 runs (32 atoms, 54 k-points): from 18 s (bands at 1 k-point) to 3.2 min (bands at 320 k-points) on 16 vCPUs (AMD EPYC), summing to 12 min.", "BoltzTraP2, band interpolation and Boltzmann transport (32 atoms, 9 bands, 675 irreducible k-points): 15 s on 4 vCPUs (AMD EPYC).", "Together these used 3.2 vCPU-hours."]}}